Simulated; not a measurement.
{"formula": "CaGe4O9", "space_group": "C2", "property": "point defect", "of": {"defect": "Cl on O's site", "site": ["O", "4c", 0.2218, 0.6731, 0.4023]}, "method": {"name": "r²SCAN supercell at one k-point, searched from several starting structures in PBEsol, relaxed in VASP, given its energies by single points in our DFT code, corrected for its size, and set against HSE06's band edges", "program": "VASP 6.6.1 for the supercells' structures, with our DFT code for their energies, our DFT code for the band edges and the permittivity, and pydefect 0.10.1 for the correction", "known_error": "Twenty donors' levels were 0.15 eV from measured ones on average, but the seven deeper than 0.1 eV were 0.4 off and the worst 1.4; formation energies were 0.5 eV off for Schottky and Frenkel pairs, nearly all in halides, and a like calculation of neutral oxygen vacancies was 0.8 eV off. All those tests but the oxygen vacancies' had VASP's energies for the supercells, and not our DFT code's. The cells weren't relaxed again in our DFT code, which would usually change the energies only slightly."}, "notes": ["The remaining notes are on the crystal's structure and ground state.", "The gap in r²SCAN is typically 20 to 30% too narrow, by our tests."], "caution": "Some of these results are doubtful; see the notes after them.", "structure": {"cell": {"a": 7.208, "b": 11.119, "c": 4.715, "beta": 116.13}, "sites": [["Ca", "2a", 0, 0, 0], ["Ge", "2a", 0, 0.6865, 0], ["Ge", "2b", 0, 0.5105, 0.5], ["Ge", "4c", 0.2249, 0.286, 0.3173], ["O", "2a", 0, 0.2295, 0], ["O", "4c", 0.1051, 0.8168, 0.8467], ["O", "4c", 0.1441, 0.5718, 0.8755], ["O", "4c", 0.2017, 0.4211, 0.4918], ["O", "4c", 0.2218, 0.6731, 0.4023]], "relaxed_in": "r²SCAN", "starting_structure": "a calculated one from the Open Quantum Materials Database"}, "values": {"host_band_gap_eV": 5.17, "stable_charges": null, "transition_levels": [{"charges": "+1/0", "above_valence_band_eV": null, "below_conduction_band_eV": null}, {"charges": "0/-1", "above_valence_band_eV": null, "below_conduction_band_eV": null}], "formation_energy_with_fermi_level_at_valence_band_top_eV": {"+1": -1.88, "0": null, "-1": 6.21}, "formation_energy_with_fermi_level_in_mid_gap_eV": 0.7, "growth_for_these_energies": {"favours_the_defect": "most", "chemical_potentials_from_elements_at_0_K_eV": {"Cl": -1.79, "O": -2.73}, "in_equilibrium_with": ["the phases into which the crystal would decompose, in its place", "elemental Ge", "solid GeO₂ from the Materials Project", "solid CaGe₂O₅ from the Materials Project", "solid CaCl₂ from the Materials Project"]}, "unpaired_electrons": {"+1": 0, "0": 1, "-1": 0}}, "ground_state": {"method": "r²SCAN", "program": "our DFT code", "energy_above_hull_meV_per_atom": 27, "magnetic_order": "none"}, "notes_on_the_results": {"notes": ["Charges from +1 to −1 were calculated, in a supercell of 70 atoms whose images lie 10.1 Å apart. There, at one mean-value k-point, away from Γ, VASP relaxed 14 defect structures with PBEsol, and then, with r²SCAN, the best at each charge that the defect held. A relaxation stops, often at its first step in the second functional, once it is predicted to gain under 4 meV more in the first or 8 meV in the second, and that gain is counted. One that runs out of steps may have up to 50 meV left. The size correction (after Kumagai and Oba) uses a static permittivity of 11.2 to 12.0 by axis. Of three sites it is on the one that is lowest at a charge of +1, by 0.45 and 0.46 eV in PBEsol. Its other charges were started only there, and on another site its levels may differ. Of the five sites that O has, only three were calculated.", "Aligned by the mean electrostatic potential, HSE06's valence-band top lies 0.84 eV below r²SCAN's, and its conduction-band bottom 0.33 eV above r²SCAN's, whose gap is 4.00 eV with the supercell's settings. Unless it is said below, a deep level stays put while those edges move, so its depth changes by that edge's shift.", "The formation energies and levels are from single points in our DFT code with r²SCAN, at the same k-point, on the structures that VASP relaxed: the perfect cell's and the defect's at charges of +1, 0 and −1, and also as the trapped electron distorts it. The elements' energies are our DFT code's too, as the chemical potentials are. The structures, the spins, the orbitals that decide which states count and the relaxation that follows a capture are VASP's. So are r²SCAN's own gap and band edges above.", "At a charge of +1, it has 2 Ge at 2.19 to 2.72 Å and 1 Ca at 3.00 Å, where O had 2 Ge at 1.74 to 1.87 Å, and lies 0.8 Å off the site. At a charge of −1, it has 2 Ca at 2.56 to 2.62 Å, 8 O at 2.79 to 3.12 Å and 1 Ge at 2.89 Å, where O had 2 Ge at 1.74 to 1.87 Å and 3 O at 2.55 to 2.85 Å (of which 1 Ge is now 3.41 Å away), and lies 2.0 Å off the site. At a charge of 0 the defect has the localised electron. 39% of its orbital is on one Ge, with 18% on one Cl and 20% in all on two O nearby. The Ge's 3 bonds to O, of 1.74 Å, lengthen by 0.07 Å, and its bond to Cl, of 2.19 Å, lengthens by 0.42 Å. The Ge moves 0.32 Å relative to those neighbours.", "These energies put the crystal 27 meV per atom above its competing phases of other formulas, which is within the functional's error, so it is taken as level with them, which narrows the chemical potentials' range or fixes them.", "The following capture's numbers are only for information, and aren't settled, since the energy of one of its two charges isn't. At a charge of 0 the defect can capture a hole from the valence-band top, which frees 4.04 eV. The atoms then move, by 7.4 amu^½ Å in mass-weighted distance, and give 2.02 eV to phonons, so the emission peaks at 2.02 eV. Of that relaxation, 0.41 eV is the correction for the cell's size, mostly for the ions' polarisation beyond it. The motion and its forces are only those within the cell. By the forces that set off that motion, the phonons' mean energy is 41 meV, and so the Huang–Rhys factor is 49. That makes the band 0.68 eV wide at half its height in the cold, and 0.83 eV at 300 K. The two states' parabolas cross 0.50 eV up, which is the classical barrier to capture without light. Any error in HSE06's gap passes into these energies.", "At a charge of 0 the electron is loosely trapped. In our tests such ones came out up to 1.1 eV deeper than in HSE06, so that charge's energy and levels aren't settled.", "These numbers aren't settled, and are only for information. The charges that came out stable are +1, 0 and −1. With the Fermi level at the valence-band top, the formation energy came out at 2.15 eV at a charge of 0. A localised carrier's energy is from an orbital of the distorted cell without it, and moves with its band edge from r²SCAN to HSE06. Counted from the valence-band top, the runs put the level (+1/0) at 4.04 eV and the level (0/−1) at 4.06 eV.", "Cl₂ and O₂ are taken as no richer than at 1000 K and 1 bar, and all else is at 0 K. With the Fermi level less than 1.88 eV above the valence-band top its energy is below zero, so it would form until it had pushed the Fermi level back. The supercell's shape and volume were held, and the strain around this Cl reaches its images, so the formation energies may be too high or too low.", "At a charge of −1 it has moved so far that it is really an interstitial beside a vacancy. Only the nearest neighbours are listed, so longer bonds may be left out. HSE06 often makes so wide a gap too narrow, by a few tenths of an eV or, in the widest, by over 2 eV, so levels may lie further from one edge or both than is given, and one just inside the true gap may be missed. The edges' error also passes into the formation energies of charged states, and of those with a shallow or localised carrier."]}, "run_times": {"this_property": ["Our DFT code, r²SCAN single point, 6 runs: from 13 s (14 atoms, 60 k-points) to 56 s (70 atoms, 1 k-point) on 4 vCPUs, summing to 2.6 min.", "Our DFT code, HSE06 single point with band energies (14 atoms, 36 k-points, bands at 3 k-points): 48 s on 16 vCPUs (AMD EPYC).", "Our DFT code, r²SCAN single point with band energies, 2 runs (14 atoms, 105 k-points): 20 s (bands at 4 k-points) and 33 s (bands at 15 k-points) on 4 vCPUs.", "Our DFT code, r²SCAN DFPT Γ-point phonons, permittivity and Born charges with their ground state (14 atoms, 60 k-points, further k-points of its own for the field's response): 36 s on 16 vCPUs (AMD EPYC).", "pydefect, finite-size charge corrections, 19 runs: 2 to 3 s each on 4 vCPUs (AMD EPYC), summing to 41 s.", "Its runs, timed or not, include those on the perfect crystal, and any on an element, but not those behind its hull of competing phases."]}}